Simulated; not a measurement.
{"formula": "SrCaO2", "space_group": "I4_1/amd", "property": "point defect", "of": {"defect": "Ca on Sr's site"}, "method": {"name": "DD-RSH-CAM supercell at one k-point, with the atoms held where r²SCAN left them after a search in PBEsol, and corrected for its size", "program": "VASP 6.6.1, with our DFT code for the band gap and the permittivities, and pydefect 0.10.1 for the correction"}, "notes": ["Charges from +2 to −2 were calculated, in a supercell of 64 atoms whose images lie 10.0 Å apart. There, at one mean-value k-point, away from Γ, VASP relaxed 17 defect structures with PBEsol, and then, with r²SCAN, the best at each charge that the defect held. A relaxation stops, often at its first step in the second functional, once it is predicted to gain under 4 meV more in the first or 8 meV in the second, and that gain is counted. One that runs out of steps may have up to 50 meV left. The size correction (after Kumagai and Oba) uses a static permittivity of 16 to 22 by axis.", "An electron that might trap itself beside it wasn't sought. This Ca has no valence electron left to give once the defect's charge is 0, so at +2 the further holes are on the host's atoms. Only the nearest neighbours are listed, so longer bonds may be left out.", "In our tests on nine oxides of Zn, Cd or main-group metals, DD-RSH-CAM's gap was always wider than the measured one, by 0.7 eV on average. So this gap may be too wide, and levels may lie nearer one edge or both than is given.", "The remaining notes are on the crystal's structure and ground state.", "The gap in r²SCAN is typically 20 to 30% too narrow, by our tests."], "caution": "Some of these results are doubtful; see the notes after them.", "values": {"host_band_gap_eV": 6.68, "stable_charges": null, "transition_levels": [{"charges": "+2/+1", "above_valence_band_eV": null, "below_conduction_band_eV": null}, {"charges": "+1/0", "above_valence_band_eV": null, "below_conduction_band_eV": null}]}, "structure": {"origin_choice": 2, "cell": {"a": 5, "c": 9.926}, "sites": [["Sr", "4a", 0, 0.75, 0.125], ["Ca", "4b", 0, 0.25, 0.375], ["O", "8e", 0, 0.25, 0.1351]], "relaxed_in": "r²SCAN", "starting_structure": "a calculated one from the Alexandria database"}, "ground_state": {"method": "r²SCAN", "program": "our DFT code", "energy_above_hull_meV_per_atom": 35, "magnetic_order": "none"}, "notes_on_the_results": {"notes": ["VASP then ran DD-RSH-CAM on three of the defect's structures and on the perfect cell, with the atoms held. Those are the states that were stable in r²SCAN or might become so, and the hybrid hasn't tested any other charge. The valence-band top is the perfect cell's highest level, moved by r²SCAN's step from its k-point to the true top, and the gap of 6.7 eV is DD-RSH-CAM's by our DFT code. DD-RSH-CAM's share of exact exchange falls from 100% at short range to 28% at long range, which is the inverse of the crystal's electronic permittivity, and is half way between at 0.3 Å.", "The study in r²SCAN has these doubts. A hole traps itself beside it by 0.43 eV, and in the perfect crystal by 0.45 eV, so the defect hardly binds it, and the energy and levels at a charge of +1 aren't counted. The hybrid ran only on its structures, so a level beside a charge of +1 isn't settled here either.", "As the Fermi level rises through the gap, the defect's charge seems to go from +2 to +1, then 0. (+2/+1) isn't settled, and came out 0.76 eV above the valence-band top and 5.92 eV below the conduction-band bottom. (+1/0) isn't settled, and came out 1.31 eV above the valence-band top and 5.37 eV below the conduction-band bottom. No negative state was found to be stable in the gap.", "Counting from the valence-band top, the study from r²SCAN's energies, in HSE06's gap of 5.0 eV, has (+1/0) at 0.44 eV. That puts (+1/0) 4.58 eV below HSE06's conduction-band bottom. That study's energy at a charge of +1 isn't plain r²SCAN's, whose self-interaction tends to spread a carrier. The trapped hole's energy is taken from its orbital, as calculated in the same structure without that carrier. Not all of that study's levels are settled.", "At a charge of 0, it has 6 O at 2.43 to 2.52 Å, where Sr had 6 O at 2.50 to 2.58 Å. At a charge of +1, with one unpaired electron and 88% of the atoms' spin on one O, it has 6 O at 2.36 to 2.61 Å, where Sr had 6 O at 2.50 to 2.58 Å. At a charge of +2, it has 6 O at 2.27 to 2.54 Å, where Sr had 6 O at 2.50 to 2.58 Å, and lies 0.4 Å off the site, and 2 O atoms have moved 1.0 Å off their sites, and two O have formed a bond of 1.55 Å.", "At a charge of +2, DD-RSH-CAM leaves a force of 1.1 eV/Å, net of any in the perfect cell, on an atom, so that state might gain up to some tenths of an eV by relaxing. With self-interaction taken out, the study in r²SCAN traps a hole 0.44 eV from the valence-band top, at a charge of +1. Methods can differ by half an eV or more on such a carrier, even on one structure.", "The remaining notes are on the crystal's structure and ground state.", "Another structure of this formula, one from Alexandria in space group R-3m, lies 6 meV per atom below the crystal."], "on_the_method": {"known_error": "This sort of defect wasn't checked systematically, but donors' levels deeper than 0.1 eV were 0.4 eV from measured ones on average, and anion vacancies' 0.2 eV."}}, "run_times": {"this_property": ["Our DFT code, r²SCAN DFPT permittivity and Born charges with their ground state (8 atoms, 75 k-points, further k-points of its own for the field's response): 15 s on 4 vCPUs (AMD EPYC).", "Our DFT code, RPA@r²SCAN dielectric matrix at one q-point with its ground state (8 atoms, 9 k-points, 1,114 empty bands, 150 eV screening cutoff): 16 s on 16 vCPUs (AMD EPYC).", "Our DFT code, DD-RSH-CAM single point (8 atoms, 75 k-points): 10 s on 16 vCPUs (AMD EPYC).", "Our DFT code, DD-RSH-CAM's screened stand-in single point with band energies (8 atoms, 75 k-points, bands at 1 k-point): 13 s on 16 vCPUs (AMD EPYC).", "Our DFT code, r²SCAN single point (8 atoms, 75 k-points): 4 s on 4 vCPUs (AMD EPYC).", "Our DFT code, HSE06 single point with band energies (8 atoms, 75 k-points, bands at 1 k-point): 17 s on 16 vCPUs (AMD EPYC).", "Our DFT code, r²SCAN single point with band energies (8 atoms, 147 k-points, bands at 4 k-points): 5 s on 4 vCPUs (AMD EPYC).", "Our DFT code, r²SCAN DFPT Γ-point phonons, permittivity and Born charges with their ground state (8 atoms, 75 k-points, further k-points of its own for the field's response): 26 s on 4 vCPUs (AMD EPYC).", "pydefect, finite-size charge corrections, 20 runs: 2 to 5 s each on 4 vCPUs (AMD EPYC), summing to 52 s.", "Its runs, timed or not, include those on the perfect crystal, and the semilocal search for the defect's structures."]}}